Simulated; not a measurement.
{"formula": "C18H10S2", "space_group": "P2_1/c", "property": "band gap", "method": {"name": "HSE06, without phonons or spin–orbit coupling, but for the values that name the coupling", "program": "dft", "known_error": ""}, "notes": ["Coordinates of k are in the reciprocal axes of the conventional cell."], "structure": {"cell": {"a": 9.395, "b": 5.844, "c": 13.087, "beta": 121.54}, "sites": [["C", "4e", 0.0319, 0.2028, 0.0694], ["C", "4e", 0.083, 0.5412, 0.4389], ["C", "4e", 0.1129, 0.1598, 0.0082], ["C", "4e", 0.1805, 0.5454, 0.3828], ["C", "4e", 0.184, 0.7114, 0.3072], ["C", "4e", 0.2816, 0.1509, 0.9105], ["C", "4e", 0.2887, 0.6829, 0.2632], ["C", "4e", 0.3885, 0.1791, 0.8677], ["C", "4e", 0.3919, 0.0097, 0.7947], ["H", "4e", 0.0566, 0.1428, 0.6221], ["H", "4e", 0.1051, 0.6386, 0.7834], ["H", "4e", 0.289, 0.6893, 0.7033], ["H", "4e", 0.4678, 0.1711, 0.3914], ["H", "4e", 0.4748, 0.0279, 0.761], ["S", "4e", 0.2571, 0.1598, 0.503]], "relaxed_in": "r²SCAN+rVV10", "starting_structure": "a measured one from the Crystallography Open Database"}, "values": {"band_gap_eV": 2.96, "gap_type": "indirect", "valence_top_at": "zone-boundary point k = (0.5, 0, 0)", "conduction_bottom_at": "zone-boundary point k = (0.5, 0.5, −0.5)", "least_direct_gap_eV": 3.05, "least_direct_gap_at": "zone-boundary point k = (0.5, 0, 0)", "band_gap_with_spin_orbit_eV": 2.96}, "ground_state": {"method": "r²SCAN+rVV10", "program": "dft", "energy_above_hull_meV_per_atom": 144, "band_gap_eV": 2.36, "magnetic_order": "none"}, "notes_on_the_results": {"notes": ["Spin–orbit coupling doesn't change the gap in r²SCAN on this structure, and so is taken not to change HSE06's."]}, "run_times": {"this_property": ["HSE06 single point with band energies (60 atoms, 18 k-points, bands at 6 k-points): 51 s on 32 vCPUs (Intel Xeon).", "r²SCAN single point, 2 runs (60 atoms): 11 s (18 k-points) and 29 s (72 k-points) on 16 vCPUs (Intel Xeon).", "r²SCAN single point with band energies, 3 runs (60 atoms, 18 k-points): from 14 s (bands at 22 k-points) to 37 s (bands at 57 k-points) on 16 vCPUs (Intel Xeon), summing to 68 s.", "r²SCAN+SOC single point with band energies (60 atoms, 18 k-points, with a search for the band edges over many further k-points): 13 s on 16 vCPUs (AMD EPYC).", "Together these used 59 vCPU-minutes.", "Of these, the runs added for a study of the band edges with spin–orbit coupling (methods run: r²SCAN, r²SCAN+SOC) used 32 vCPU-minutes.", "A calculation may also rest on runs that weren't added for it."]}}